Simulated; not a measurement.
{"formula": "SrF2", "space_group": "Fm-3m", "property": "the elastic constants, and the bulk, shear and Young's moduli", "method": {"name": "small strains, starting from the crystal as relaxed in vdW-DF-cx", "program": "VASP 6.6.1", "run_in": "vdW-DF-cx", "as_run": ["VASP strained the relaxed crystal, in vdW-DF-cx."], "in_general": "The cell is strained slightly along each independent direction, its atoms are relaxed, and the elastic constants are read from the stresses, in the ground state's own method and magnetic order. The moduli are Hill's means for a dense polycrystal at 0 K. They say how a perfect crystal gives at first, and nothing of when it yields or breaks. Our DFT code, VASP or ABINIT gives the forces and stresses, and our own scripts fit the constants to them. Outside our DFT code they also relax the atoms, and they correct VASP's stress for its cutoff."}, "notes": ["VASP strained the relaxed crystal, in vdW-DF-cx."], "values": {"bulk_modulus_in_GPa": 70, "shear_modulus_in_GPa": 34, "Young's_modulus_in_GPa": 89}, "structure": {"cell": {"a": 5.792}, "sites": [["Sr", "4a", 0, 0, 0], ["F", "8c", 0.25, 0.25, 0.25]], "relaxed_in": "vdW-DF-cx", "starting_structure": "a measured one from the Crystallography Open Database"}, "notes_on_the_results": {"notes": ["Elastic constants in GPa (atoms relaxed under strains of about 1%): C₁₁ = 122, C₁₂ = 44.1, C₄₄ = 31.7.", "A polycrystal, by Hill's mean: bulk modulus 70.2 GPa, shear modulus 34.5 GPa, Young's modulus 88.9 GPa, Poisson's ratio 0.29."]}, "run_times": {"this_calculation": ["The learned potential PET-OMat, finite-difference Hessian to precondition DFT's relaxation, 2 runs (3 atoms): 9 s each on 4 vCPUs (AMD EPYC).", "VASP, vdW-DF-cx relaxation in a fixed cell for the elastic constants, 2 runs (3 atoms, 7×7×7 k-mesh, 2 steps): 31 to 38 s each on 16 vCPUs (AMD EPYC).", "Together these used 20 vCPU-minutes."]}}